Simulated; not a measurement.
{"formula": "Sc2Ti2O7", "space_group": "C2/m", "property": "spin–orbit splittings at the band edges", "method": {"name": "r²SCAN with spin–orbit coupling", "program": "dft", "known_error": "In our tests on 11 semiconductors with no atom heavier than tellurium, r²SCAN's split-off energies were typically 5% under the measured ones (in Carrier and Wei, arXiv:cond-mat/0403409), while its gaps are usually too narrow, and its spin splittings have had only one test against measurement (Sakano et al., arXiv:1205.3005)."}, "notes": ["The bands, and so the gap, were made self-consistent with spin–orbit coupling, with no atom moved.", "The crystal has an inversion, which with time reversal keeps every level twofold, so no band's spins are split.", "Coordinates of k are in the reciprocal axes of the conventional cell.", "The remaining notes are on the crystal's structure and ground state.", "In a wide-gap oxide of Ti, V, Nb, Ta, Mo or W, the gap in r²SCAN is typically 0 to 15% below the measured edge of absorption, by our tests."], "values": {"r²SCAN_gap_without_the_coupling_eV": 4.19, "r²SCAN_gap_with_the_coupling_eV": 4.19, "valence_top_at": "zone-boundary point k = (0, 1, 0.5)", "conduction_bottom_at": "near k = (0.1, 0, −0.35)", "valence_spin_splitting_meV": 0, "valence_spin_splitting_coefficient_α_eV_Å": 0, "conduction_spin_splitting_meV": 0, "conduction_spin_splitting_coefficient_α_eV_Å": 0}, "structure": {"cell": {"a": 6.365, "b": 8.891, "c": 5.171, "beta": 100.38}, "sites": [["Sc", "4g", 0, 0.3126, 0], ["Ti", "4i", 0.2541, 0, 0.395], ["O", "2c", 0, 0, 0.5], ["O", "4i", 0.4318, 0, 0.7314], ["O", "8j", 0.2288, 0.1724, 0.1996]], "relaxed_in": "r²SCAN", "starting_structure": "a calculated one from the Materials Project"}, "ground_state": {"method": "r²SCAN", "program": "dft", "energy_above_hull_meV_per_atom": 10, "magnetic_order": "none"}, "notes_on_the_results": {"notes": ["Without the coupling, neither edge is a threefold level that lies clear of the other bands, so no split-off energy is given."]}, "run_times": {"this_property": ["r²SCAN+SOC single point with band energies (11 atoms, 75 k-points, with a search for the band edges): 2.1 min on 16 vCPUs (AMD EPYC)."]}}